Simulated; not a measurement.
{"formula": "K2BC3N3", "space_group": "Fdd2", "property": "relaxed structure and formation energy", "method": {"name": "r²SCAN", "program": "dft", "known_error": "On compounds other than oxides and halides in our tests, it missed measured formation enthalpies by 0.06 eV per atom and volumes by 1.6% on average. Its competing phases and elements may have used any of our builds. Put on one zero, their energies agreed within 0.13 meV per atom in nine of ten, but about one magnetic run in fifty ended in another state."}, "notes": ["A learned potential took the relaxation's first steps, and DFT finished it. No distortion of lower symmetry was looked for, except any that an order of spins or orbitals brings, so the crystal may be unstable against one.", "The hull is built from a list of measured and predicted phases of these elements, in the same method. Most of those were relaxed by a learned potential and then loosely by DFT, which in a few left the potential's cell as it was.", "A label such as C1 counts that element's sites, in the structure's order.", "Our list of phases has no other structure of this formula, so none was compared.", "The gap in r²SCAN is typically 20 to 30% too narrow, by our tests."], "values": {"formation_energy_eV_per_atom": -0.295, "energy_above_hull_meV_per_atom": 344, "cohesive_energy_eV_per_atom": 5.31, "band_gap_eV": 2.74, "gap_is_direct": true, "least_direct_gap_eV": 2.74, "density_g_per_cm3": 1.74, "volume_Å3_per_atom": 17.75, "magnetic_order": "none", "dimensions_of_bonding": 3, "is_polar": true, "nearest_neighbours_Å": {"C–N": 1.18, "B–C": 1.5, "K–N": 2.86}, "neighbours": {"K": "6 N at 2.86 to 3.01 Å and 2 C at 3.05 and 3.09 Å [2 more C at 3.38 to 3.44 Å]", "B": "3 C at 1.50 Å", "C1": "1 N at 1.18 Å, 1 B at 1.50 Å (N–C–B 180°) and 2 K at 3.09 Å", "C2": "1 N at 1.18 Å, 1 B at 1.50 Å (N–C–B 178°) and 1 K at 3.05 Å", "N1": "1 C at 1.18 Å and 4 K (2 at 2.86 and 2 at 2.89 Å)", "N2": "1 C at 1.18 Å and 4 K at 2.88 to 3.01 Å"}, "shortest_distances_of_other_pairs_Å": {"K–K": 3.72}, "lowest_mixture_of_other_formulas": [{"formula": "K2CN2", "space_group": "C2/m", "share_of_atoms": 0.556, "formation_energy_eV_per_atom": -0.598, "structure_is_from": "the Materials Project"}, {"formula": "BN", "space_group": "P6_3/mmc", "share_of_atoms": 0.222, "formation_energy_eV_per_atom": -1.379, "structure_is_from": "the Materials Project"}, {"formula": "C", "share_of_atoms": 0.222}], "energy_above_that_mixture_meV_per_atom": 344}, "measured": ["Measured on K2B(CN)3 (orthorhombic): density 1.749 g/cm³ (150 K, calculated from X-ray cell)."], "structure": {"cell": {"a": 10.708, "b": 13.32, "c": 8.961}, "sites": [["K", "16b", 0.0854, 0.2055, 0], ["B", "8a", 0, 0, 0.2913], ["C", "8a", 0, 0, 0.124], ["C", "16b", 0.1008, 0.4441, 0.8738], ["N", "8a", 0, 0, 0.9925], ["N", "16b", 0.0675, 0.1521, 0.6853]], "relaxed_in": "r²SCAN", "before_relaxation": {"source": "a calculated one from the Materials Project", "space_group": "Fdd2", "cell": {"a": 10.791, "b": 13.841, "c": 9.135}, "sites": [["K", "16b", 0.0838, 0.2047, 0], ["B", "8a", 0, 0, 0.2908], ["C", "8a", 0, 0, 0.1259], ["C", "16b", 0.0977, 0.4436, 0.8727], ["N", "8a", 0, 0, 0.9954], ["N", "16b", 0.0727, 0.1503, 0.6843]]}}, "notes_on_the_results": {"notes": ["The formation energy is relative to bcc K, α-rhombohedral B, graphite and N₂ molecules.", "The relaxed crystal is itself among the listed phases, one from the Materials Project, and the Materials Project or the COD lists a sample in its space group.", "No moments survive from a start with parallel spins.", "The band gap is direct, at Γ."]}, "run_times": {"relaxation_and_ground_state": ["r²SCAN single point, 2 runs (18 atoms): 18 s (32 k-points, spin-polarised) and 30 s (147 k-points) on 4 vCPUs (AMD EPYC).", "r²SCAN relaxation (18 atoms, 32 k-points, 6 steps): 21 s on 4 vCPUs (AMD EPYC).", "r²SCAN single point with band energies (18 atoms, 32 k-points, bands at 51 k-points): 10 s on 16 vCPUs (AMD EPYC).", "r²SCAN single point with band energies (18 atoms, 32 k-points, bands at 11 k-points): 14 s on 4 vCPUs (AMD EPYC).", "Together these used 8.2 vCPU-minutes."]}}